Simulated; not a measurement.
{"formula": "Ca2CoTeO6", "space_group": "P2_1/c", "property": "surface energy and band edges", "of": {"face": "(0 0 1)", "termination": "half a plane of Ca2O2, with 2 O at 1.50 Å beneath it as cut"}, "method": {"name": "r²SCAN+U (U = 2.3 eV on Co) on a slab, with HSE06 for the band edges that are marked so", "program": "dft", "known_error": "Magnets with a gap are untested, and on ten faces of other crystals ionisation energies were on average 0.8 eV too low in r²SCAN and 0.4 eV off in HSE06, and up to 1.7 and 1.1 too low. No slab in those tests had a U."}, "notes": ["The slab was started in the crystal's magnetic order, and no other was tried at the face.", "The band edges are the crystal's own, and leave out the face's states in the gap.", "The moments are sizes, for each element's outermost atoms, however deep those lie. Each is within a sphere whose radius is about 0.4 of its atom's shortest bond, so a change in that bond at the face changes the value by that alone.", "The cut leaves half of one plane on each side, and a face that ends in a whole plane can have very different values.", "The cut breaks 26.2 Ca–O (2.35 to 2.75 Å) and 6.5 Co–O (2.09 Å) bonds per nm², for the two new faces together.", "The slab is bare and stoichiometric. A learned potential (PET-OMat) chose its cut and starting positions, from which r²SCAN+U relaxed it, with its middle held. A reconstruction may have been missed.", "The values leave out spin–orbit coupling.", "The remaining notes are on the crystal's structure and ground state.", "In our tests on oxides, the gap in r²SCAN with a U missed measured ones by 0.5 eV on average, and was about as often too wide as too narrow.", "r²SCAN+U can choose the wrong magnetic order, or give one to a crystal that really has none."], "caution": "Some of these results are doubtful; see the notes after them.", "structure": {"cell": {"a": 5.45, "b": 5.613, "c": 9.418, "beta": 125.03}, "sites": [["Ca", "4e", 0.2348, 0.0548, 0.7487], ["Co", "2a", 0, 0, 0], ["Te", "2d", 0.5, 0, 0.5], ["O", "4e", 0.1676, 0.1914, 0.454], ["O", "4e", 0.2607, 0.7168, 0.4468], ["O", "4e", 0.3568, 0.0331, 0.2602]], "relaxed_in": "r²SCAN+U (U = 2.3 eV on Co)", "starting_structure": "a calculated one from the Materials Project", "slab": {"atoms": 120, "thickness_A": 23.1, "surface_cell": {"a": 7.82, "b": 7.82, "gamma": 91.7}}}, "values": {"surface_energy_J_per_m2": 1.43, "ionisation_energy_eV": 4.31, "electron_affinity_eV": 1.53, "ionisation_energy_hse06_eV": 4.78, "electron_affinity_hse06_eV": 1.2, "gap_at_face_eV": 2.48, "empty_surface_states_below_conduction_bottom_eV": 0.3, "tensile_surface_stress_averaged_over_directions_N_per_m": 1.7, "outer_atoms_move_out_from_slab_middle_A": {"O": 0.06, "Ca": -0.29}, "moment_within_spheres_of_topmost_atoms_μB": {"Co": 2.54}, "their_moment_within_spheres_in_the_crystal_μB": {"Co": 2.62}}, "ground_state": {"method": "r²SCAN+U", "program": "dft", "energy_above_hull_meV_per_atom": 0, "magnetic_order": "antiferromagnetic"}, "notes_on_the_results": {"notes": ["In HSE06 the crystal and the slab may have their open shells in different states, so its band edges are less sure.", "In the slab's middle, the orbitals that have a U started from the crystal's own filling. Near its faces they went on from a thinner slab's, which had started from that too. The free atoms were slightly shaken. Some or all of the outer Co ions ended in another filling than the crystal's. The outer ions' other fillings weren't searched, and one may lie lower.", "Another cut of this face gives 1.42 J/m², as the mean of its two sides."]}, "run_times": {"this_property": ["The learned potential PET-OMat, first guess at the structure, which DFT may not use (40 atoms): 11 s on 4 vCPUs (AMD EPYC).", "The learned potential PET-OMat, screening and relaxations of candidate slabs, 6 runs: from 10 s (at most 96 atoms) to 15 min (at most 200 atoms, 8 faces) on 16 vCPUs (AMD EPYC), summing to 29 min.", "r²SCAN+U relaxation in a fixed cell, 12 runs (spin-polarised): from 98 s (40 atoms, 30 k-points, 5 steps) to 23 min (120 atoms, 3 k-points, cell with vacuum, 16 steps) on 16 vCPUs (AMD EPYC), summing to 89 min.", "r²SCAN+U single point, 17 runs (spin-polarised): from 25 s (40 atoms, 30 k-points) to 8.0 min (120 atoms, 16 k-points, cell with vacuum) on 16 vCPUs (AMD EPYC), summing to 40 min.", "r²SCAN+U single point (200 atoms, 8 k-points, spin-polarised, cell with vacuum): 8.0 min on 32 vCPUs (AMD EPYC).", "r²SCAN+U single point with band energies (200 atoms, 8 k-points, bands at 17 k-points, spin-polarised, cell with vacuum): 18 min on 32 vCPUs (AMD EPYC).", "r²SCAN+U single point with band energies, 4 runs (spin-polarised): from 26 s (40 atoms, 16 k-points, bands at 1 k-point) to 13 min (120 atoms, 16 k-points, bands at 20 k-points, cell with vacuum) on 16 vCPUs (AMD EPYC), summing to 33 min.", "HSE06 single point (40 atoms, 16 k-points, spin-polarised): 59 s on 32 vCPUs (AMD EPYC).", "HSE06 single point, with its SCF unconverged, 3 runs (spin-polarised, cell with vacuum): from 14 min (80 atoms, 9 k-points) to 35 min (120 atoms, 3 k-points) on 32 vCPUs, summing to 79 min.", "HSE06 single point, out of memory (120 atoms, 3 k-points, spin-polarised, cell with vacuum): 18 s on 16 vCPUs (AMD EPYC).", "HSE06 single point, 2 runs (80 atoms, 4 k-points, spin-polarised, cell with vacuum): 3.0 to 3.3 h each on 32 vCPUs (AMD EPYC).", "Together these used 310 vCPU-hours.", "These runs were for 4 cuts of its faces together."]}}